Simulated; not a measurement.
{"formula": "WSb2O6", "space_group": "P-1", "property": "Bader charges", "method": {"name": "r²SCAN, with Bader's analysis of the density", "program": "our DFT code", "known_error": "In our tests on over 100 crystals, our DFT code's and VASP's mean charges of an element differed by 0.01 e in the median, and by about 0.3 e at most, in perchlorates, where our DFT code's match a calculation with all the electrons."}, "notes": ["Sites are numbered by element in the order of the structure's list, and are given only where an element's atoms differ by 0.05 e or more.", "A Bader charge is not an oxidation state: in a salt it's usually smaller, and in an alloy it also counts how the atoms share the space.", "Our own script averages the atoms' charges, and gives any maximum of the density on a bond between two like atoms of a non-metal or metalloid to those atoms.", "The values leave out spin–orbit coupling.", "The remaining notes are on the crystal's structure and ground state.", "The gap in r²SCAN is typically 20 to 30% too narrow, by our tests."], "structure": {"cell": {"a": 7.471, "b": 7.501, "c": 10.252, "alpha": 70.81, "beta": 71.17, "gamma": 83.31}, "sites": [["W", "2i", 0.2277, 0.2714, 0.0107], ["W", "2i", 0.2681, 0.7734, -0.0002], ["Sb", "2i", 0.0683, 0.1255, 0.671], ["Sb", "2i", 0.1279, 0.5683, 0.6682], ["Sb", "2i", 0.3787, 0.9235, 0.3335], ["Sb", "2i", 0.425, 0.374, 0.3319], ["O", "2i", 0.0246, 0.7439, 0.9432], ["O", "2i", 0.0895, 0.7337, 0.1866], ["O", "2i", 0.1241, 0.8023, 0.434], ["O", "2i", 0.1942, 0.3774, 0.5635], ["O", "2i", 0.2424, 0.0895, 0.1852], ["O", "2i", 0.2504, 0.4747, 0.0599], ["O", "2i", 0.2453, 0.0253, 0.9435], ["O", "2i", 0.2659, 0.4031, 0.813], ["O", "2i", 0.3079, 0.1173, 0.4354], ["O", "2i", 0.3833, 0.69, 0.5626], ["O", "2i", 0.4011, 0.7576, 0.8147], ["O", "2i", 0.4749, 0.7541, 0.0577]], "relaxed_in": "r²SCAN", "starting_structure": "a calculated one from the Materials Cloud three-dimensional crystals database, as copied in the data set Massive Atomic Diversity"}, "values": {"mean_charges_e": {"W": 3.14, "Sb": 2.03, "O": -1.2}, "charges_of_unlike_sites_e": {"O1": -1.1, "O2": -1.21, "O3": -1.29, "O4": -1.29, "O5": -1.21, "O6": -1.11, "O7": -1.1, "O8": -1.2, "O9": -1.29, "O10": -1.29, "O11": -1.19, "O12": -1.11}, "mean_basin_volumes_Å3": {"W": 8.9, "Sb": 19.1, "O": 13.6}}, "ground_state": {"method": "r²SCAN", "program": "our DFT code", "energy_above_hull_meV_per_atom": 0, "magnetic_order": "none"}, "run_times": {"this_property": ["Our DFT code, r²SCAN single point with Bader charges (36 atoms, 84 k-points): 31 s on 16 vCPUs (AMD EPYC)."]}}